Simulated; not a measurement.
{"series": "Capture at the (-4/-5) level of Sb on a cation's site, in several hosts", "what_changes": "the host", "about": "These values are gathered from the members' own records, and the series may have further members that aren't given here. A pair of members is compared in the methods that have both. The methods disagree on it if two put it in opposite orders, each by more than any stated margin, and it's otherwise too close to tell if one is within that margin. Signs are counted likewise. A percentage is null where the mean size is within the margin. Agreement between methods doesn't show that they're right.", "quantities": [{"quantity": "the level above the valence band, in eV", "methods_and_checks": ["DFT, in supercells of 120 to 224 sites, with the screened hybrid HSE06, r²SCAN with 1/ε∞ of exact exchange (DD-r²SCAN), the middle-range hybrid HISS and plain r²SCAN. Each has its own band edges and its own curves, along the line between the two charges' minima. A small v is a vacancy. HSE06's levels passed their lab check, missing 55 measured ones, mostly in Si, Ge and GaN, by 0.13 eV on average (10% of the gap), while HISS's and r²SCAN's failed it. HSE06's differences within a host missed by 0.14 eV, nearly their own mean size, its only three in oxides were about 0.4 eV too shallow, and no gate oxide or silicon nitride was checked."], "members": [{"member": "Sb_Hf in Hf₀.₅Zr₀.₅O₂ in hafnia's polar orthorhombic form, with Hf and Zr in alternate (001) planes", "note": "-4 is never the stable charge. Its own record has further notes. Its -4 is a form that was reached from a neighbouring charge, 0.58 eV (10% of the gap) under the search's, and other members may have such a form uncounted. The search for starts, in HSE06 or r²SCAN, met a state well under its own lowest Sb_Hf(-4), at this charge or another, in which the host had rearranged further or another defect had formed. That state wasn't taken as a start.", "HSE06": 4.85, "DD-r²SCAN": 5.24, "HISS": 5.48, "r²SCAN": 4.13}, {"member": "Sb_Hf in hafnon, HfSiO₄", "note": "-4 is never the stable charge. Its own record has further notes. In Sb_Hf(-5), Sb has left its site.", "HSE06": 6.47, "DD-r²SCAN": 7.28, "HISS": 7.21, "r²SCAN": 5.64}], "agreement": {"margin": 0.03, "all methods": {"on_each_member's_sign": {"agree": 2, "disagree": 0}, "on_each_pair's_order": {"disagree": 0}}, "DD-r²SCAN against HSE06": {"on_each_member's_sign": {"agree": 2, "disagree": 0}, "on_each_pair's_order": {"disagree": 0}, "mean_difference": 0.6, "mean_absolute_difference_as_percent_of_the_mean_size": 10.6, "mean_absolute_difference_in_changes_between_members_as_percent_of_their_mean_size": 25.9}, "HISS against HSE06": {"on_each_member's_sign": {"agree": 2, "disagree": 0}, "on_each_pair's_order": {"disagree": 0}, "mean_difference": 0.685, "mean_absolute_difference_as_percent_of_the_mean_size": 12.1, "mean_absolute_difference_in_changes_between_members_as_percent_of_their_mean_size": 6.8}, "r²SCAN against HSE06": {"on_each_member's_sign": {"agree": 2, "disagree": 0}, "on_each_pair's_order": {"disagree": 0}, "mean_difference": -0.775, "mean_absolute_difference_as_percent_of_the_mean_size": 13.7, "mean_absolute_difference_in_changes_between_members_as_percent_of_their_mean_size": 6.8}}}, {"quantity": "the mean of the two charges' relaxation energies, in eV", "methods_and_checks": ["DFT, in supercells of 120 to 224 sites, with the screened hybrid HSE06, r²SCAN with 1/ε∞ of exact exchange (DD-r²SCAN), the middle-range hybrid HISS and plain r²SCAN. Each has its own band edges and its own curves, along the line between the two charges' minima. A small v is a vacancy. These missed their lab check: 20 in HSE06, mostly in GaN, were too large by 0.17 eV on average (53% of their mean), as an offset and not a factor, though changes within a host were good to 28%."], "members": [{"member": "Sb_Hf in Hf₀.₅Zr₀.₅O₂ in hafnia's polar orthorhombic form, with Hf and Zr in alternate (001) planes", "note": "-4 is never the stable charge. Its own record has further notes. Its -4 is a form that was reached from a neighbouring charge, 0.58 eV (10% of the gap) under the search's, and other members may have such a form uncounted.", "HSE06": 1.19, "DD-r²SCAN": 1.23, "HISS": 1.3, "r²SCAN": 1.08}, {"member": "Sb_Hf in hafnon, HfSiO₄", "note": "-4 is never the stable charge. Its own record has further notes. In Sb_Hf(-5), Sb has left its site.", "HSE06": 1.26, "DD-r²SCAN": 1.29, "HISS": 1.31, "r²SCAN": 1.21}], "agreement": {"margin": 0.03, "all methods": {"on_each_member's_sign": {"agree": 2, "disagree": 0}, "on_each_pair's_order": {"agree": 0, "disagree": 0}}, "DD-r²SCAN against HSE06": {"on_each_member's_sign": {"agree": 2, "disagree": 0}, "on_each_pair's_order": {"disagree": 0}, "mean_difference": 0.035, "mean_absolute_difference_as_percent_of_the_mean_size": 2.9, "mean_absolute_difference_in_changes_between_members_as_percent_of_their_mean_size": 14.3}, "HISS against HSE06": {"on_each_member's_sign": {"agree": 2, "disagree": 0}, "on_each_pair's_order": {"agree": 0, "disagree": 0}, "mean_difference": 0.08, "mean_absolute_difference_as_percent_of_the_mean_size": 6.5, "mean_absolute_difference_in_changes_between_members_as_percent_of_their_mean_size": 85.7}, "r²SCAN against HSE06": {"on_each_member's_sign": {"agree": 2, "disagree": 0}, "on_each_pair's_order": {"disagree": 0}, "mean_difference": -0.08, "mean_absolute_difference_as_percent_of_the_mean_size": 6.5, "mean_absolute_difference_in_changes_between_members_as_percent_of_their_mean_size": 85.7}}}, {"quantity": "the classical barrier to capturing an electron, in eV, where the level is in the gap and the curves give one under 2.5", "methods_and_checks": ["DFT, in supercells of 120 to 224 sites, with the screened hybrid HSE06, r²SCAN with 1/ε∞ of exact exchange (DD-r²SCAN), the middle-range hybrid HISS and plain r²SCAN. Each has its own band edges and its own curves, along the line between the two charges' minima. A small v is a vacancy. These missed their lab check: half of 16 in HSE06 were 0.12 to 2.3 eV where the measured activation energy is under 0.09, so a high one doesn't show that the real capture is slow."], "members": [{"member": "Sb_Hf in Hf₀.₅Zr₀.₅O₂ in hafnia's polar orthorhombic form, with Hf and Zr in alternate (001) planes", "note": "-4 is never the stable charge. Its own record has further notes. Its -4 is a form that was reached from a neighbouring charge, 0.58 eV (10% of the gap) under the search's, and other members may have such a form uncounted.", "HSE06": 0.04, "DD-r²SCAN": 0.0, "HISS": 0.02}, {"member": "Sb_Hf in hafnon, HfSiO₄", "note": "-4 is never the stable charge. Its own record has further notes. In Sb_Hf(-5), Sb has left its site.", "HSE06": 0.05, "DD-r²SCAN": 0.0, "HISS": 0.02}]}]}